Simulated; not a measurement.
{"formula": "CuS2", "space_group": "Pnnm", "property": "electron–phonon coupling and superconductivity", "method": {"name": "Harmonic phonons and their coupling to the electrons by linear response in r²SCAN, without spin–orbit coupling, and then the isotropic Eliashberg equations, with an assumed μ* of 0.13, the conventional value (arXiv:cond-mat/9604124), which we take at the phonons' root mean square energy", "program": "dft", "known_error": "In our tests on 39 superconductors it gave 0.3 to 5.5 times the measured transition temperature, and typically 1.3 times, on 20 its λ was typically 1.5 times the value inferred from experiment, and a few metals that hardly superconduct, or don't, got transitions of up to 12 K."}, "notes": ["The mesh of phonons stands for a supercell 12 Å wide. The electrons' smearing of 0.4 eV, with which the phonons were calculated, can hide a weak charge-density wave. For the sums over the Fermi surface, the phonons and their coupling were interpolated onto a much denser mesh.", "Our own script gets the gap at 0 K, which is Δ and not 2Δ, from the isotropic transition by Mitrović's fit, the coherence length from that gap, and the penetration depth from λ and the plasma energy, as means over directions for a crystal without defects."], "caution": "Some of these results are doubtful; see the notes after them.", "structure": {"cell": {"a": 4.701, "b": 5.824, "c": 3.588}, "sites": [["Cu", "2a", 0, 0, 0], ["S", "4g", 0.1722, 0.3956, 0]], "relaxed_in": "r²SCAN", "starting_structure": "a calculated one from the Materials Project"}, "values": {"electron_phonon_coupling_lambda": 0.42, "lambda_by_the_element_that_moves": {"Cu": 0.16, "S": 0.26}, "three_lowest_branches_share_of_lambda_percent": 23, "most_strongly_coupled_share_of_the_zone_that_gives_half_of_lambda_percent": 41, "superconducting_temperature_K": 0.47, "superconducting_temperature_at_other_mu_star_K": {"0.10": 1.0, "0.16": 0.17}, "superconducting_temperature_anisotropic_K": 0.58, "superconducting_temperature_by_mcmillans_formula_K": 0.53, "superconducting_temperature_by_allen_and_dynes_formula_K": 0.54, "superconducting_gap_meV": 0.071, "london_penetration_depth_nm": 47, "coherence_length_nm": 1300, "sommerfeld_coefficient_with_phonon_enhancement_mJ_per_K2_per_mol_of_formula_units": 4.3, "states_of_both_spins_at_fermi_level_per_eV_per_atom": 0.42, "plasma_energy_eV": 5.0, "root_mean_square_fermi_speed_1e6_m_per_s": 0.61, "coupling_weighted_logarithmic_mean_phonon_energy_meV": 18, "coupling_weighted_root_mean_square_phonon_energy_meV": 22, "lambda_times_mean_square_phonon_energy_meV2": 210, "phonon_energy_below_which_half_of_lambda_lies_meV": 17, "highest_phonon_energy_meV": 65}, "measured": ["Measured on CuS2 (Pa-3): electron–phonon coupling constant 0.47 (by McMillan's formula, from Tc and the Debye temperature).", "Measured on CuS2 (pyrite, Pa-3): superconducting temperature 1.5 K (synthesized under high pressure)."], "ground_state": {"method": "r²SCAN", "program": "dft", "energy_above_hull_meV_per_atom": 7, "magnetic_order": "none"}, "notes_on_the_results": {"notes": ["The anisotropic transition temperature is from equations that let the gap vary over the Fermi surface, and follow the density of states away from the Fermi level. At a quarter of that temperature, the middle 90% of the states at the Fermi level have gaps of 0.059 to 0.116 meV, a spread of 68% of their mean. With a transition under 1 K, that spread is unsure, and isn't among the values.", "With an eighth of the points on the mesh for the Fermi surface, λ comes out within 1%, and the transition within 0.1 K. The full mesh's density of states is within 3% of the converged one. The phonons' own mesh wasn't refined. At q = (0, 0, 0.5), q = (0, 0.5, 0), q = (0.5, 0, 0), q = (0.5, 0, 0.5), q = (0.5, 0.5, 0) and q = (0.5, 0.5, 0.5) in the reciprocal axes of the cell that is given, where a distortion would double the primitive cell, the phonons are merely interpolated, so an instability there could be missed."]}, "run_times": {"this_property": ["r²SCAN single point, 2 runs (6 atoms): 5 s (90 k-points) and 14 s (924 k-points) on 4 vCPUs (AMD EPYC).", "r²SCAN relaxation (6 atoms, 400 k-points, 5 steps): 14 s on 4 vCPUs (AMD EPYC).", "r²SCAN DFPT electron–phonon coupling with its ground state, Boltzmann resistivity and Eliashberg equations (6 atoms, 486 k-points, 18-point q-mesh, 9,216-point fine k- and q-mesh): 10 min on 60 vCPUs (Intel Xeon).", "Together these used 10 vCPU-hours."]}}